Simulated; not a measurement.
{"formula": "Sr3Ag2Zn9", "space_group": "Immm", "property": "optical response and colour of a metal", "method": {"name": "r²SCAN", "program": "dft", "known_error": "In our tests on 21 metals, its reflectance near 633 nm missed the measured one by 4 percentage points in the median, but by 19 to 28 in copper, TiN and AuAl₂, and in an earlier test by 38 in VN."}, "notes": ["The spectrum is that of independent particles, without local fields or spin–orbit coupling. The free electrons' damping isn't calculated, but taken as 0.1 eV. The transitions between bands are smeared by 0.1 eV, and their lifetimes, which would smooth peaks and dips, are left out.", "A reflectance is a flat surface's at normal incidence, and the colour is that of its mirror reflection in daylight. They and ε are means over polarisations. The film is free-standing and has that mean ε, and the sunlight is AM1.5G. The sphere is far smaller than the wavelength, and a value for a range is a mean over photon energy.", "The lowest plasmon is taken as the first energy at which ε₁ rises through zero with an ε₂ under 2, or under 5 if that zero is sharp. The strongest peak of energy loss can lie far higher. Over 8 eV ε₁ often grazes zero, so the plasmon can be many eV wide, and another zero could have counted. Its energy hasn't been tested against measurement."], "structure": {"cell": {"a": 4.511, "b": 9.176, "c": 13.663}, "sites": [["Sr", "2a", 0, 0, 0], ["Sr", "4i", 0, 0, 0.2974], ["Ag", "4h", 0, 0.1985, 0.5], ["Zn", "2d", 0.5, 0, 0.5], ["Zn", "8l", 0, 0.2877, 0.1283], ["Zn", "8l", 0, 0.3522, 0.333]], "relaxed_in": "r²SCAN", "starting_structure": "a calculated one from the Alexandria database"}, "values": {"unscreened_plasma_energy_of_free_electrons_eV": 4.26, "least_unscreened_plasma_energy_over_polarisations_eV": 3.9, "polarisation_of_plasmon_and_onset": "along a", "lowest_plasmon_eV": 10.68, "interband_onset_eV": null, "reflectance_percent": {"450 nm": 64, "550 nm": 65, "633 nm": 72, "650 nm": 73}, "permittivity_at_633_nm": {"ε1": -14, "ε2": 14}, "interband_ε2": {"0.5 eV": 100, "0.75 eV": 63, "1 eV": 43, "1.25 eV": 36, "1.5 eV": 29, "2 eV": 13, "3 eV": 7.8, "5 eV": 3.7}, "plasmonic_quality_−ε1/ε2_at_633_nm": 1.0, "colour_CIELAB": {"L*": 85, "a*": 3, "b*": 2, "C*": 3}, "sunlight_absorbed_by_an_opaque_piece_percent": 29, "daylight_through_a_10_nm_film_percent": 29, "width_of_hyperbolic_range_eV": 0.0, "absorption_of_a_small_sphere_in_water_um2_per_um3": {"400 to 700 nm": 19, "700 to 1350 nm": 3.6}, "mean_interband_ε2_from_800_to_2500_nm": 49}, "ground_state": {"method": "r²SCAN", "program": "dft", "energy_above_hull_meV_per_atom": 49, "magnetic_order": "none"}, "notes_on_the_results": {"notes": ["The free electrons' plasma energy is 4.26 eV (4.9 along a, 3.9 along b and 3.9 along c). The plasmon is given for light polarised along a, where the crystal conducts best. With the transitions between bands, the lowest plasmon lies at 10.68 eV, where that polarisation's ε₁ rises through zero and ε₂, with the free electrons' part, is 0.77.", "For light polarised along a, the ε₂ of the transitions between bands is already over 1 at 0.3 eV, the lowest energy that is looked at, so no onset is given. A clear window, in which it stays under 1 just above the plasmon, is looked for only where the plasmon lies under 5 eV.", "At 633 nm, depending on the polarisation, it reflects 74% along a, 75% along b and 68% along c, a contrast of 7 points.", "The absorption of a small sphere of it in water has no strong, clear peak between 0.5 and 5 eV, but rises to 117 μm² per μm³ by 5 eV. The sphere's plasmon needs ε₁ near −3.5 and a small ε₂."]}, "run_times": {"this_property": ["r²SCAN single point with independent-particle optics (14 atoms, 288 k-points, 144-point k-mesh for the optics, 186 bands, k·p interpolation between the k-points): 65 s on 16 vCPUs (AMD EPYC)."]}}